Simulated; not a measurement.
{"formula": "Y4Zn2S", "space_group": "C2/m", "property": "magnetic moments under pressure", "method": {"name": "r²SCAN, from cells of slightly less and more volume with the shape and atoms relaxed, at 0 K", "program": "dft", "known_error": "In our tests of r²SCAN on three strongly magnetic metals, the net moment's fall with pressure was within 12% of the measured one in two of them, but three times too small in YFe₂, and in 29 crystals whose d ln m/d ln V was 1 or more, another meta-GGA found no magnetic order in half, and typically differed by a factor of two in the rest."}, "caution": "The crystal's structure or ground state is in some doubt; see the notes after the results.", "values": {"log_moment_slope_with_log_volume": 0.55, "hydrostatic_bulk_modulus_GPa": 64.4}, "structure": {"cell": {"a": 12.661, "b": 3.89, "c": 8.637, "beta": 125.46}, "sites": [["Y", "4i", 0.0883, 0, 0.376], ["Y", "4i", 0.326, 0, 0.9132], ["Zn", "4i", 0.3866, 0, 0.3275], ["S", "2a", 0, 0, 0]], "relaxed_in": "r²SCAN", "starting_structure": "a calculated one from the Alexandria database"}, "ground_state": {"method": "r²SCAN", "program": "dft", "energy_above_hull_meV_per_atom": 24, "magnetic_order": "antiferromagnetic"}, "notes_on_the_results": {"notes": ["With 2% less and more volume (steps of 0.02 in ln V), and the shape and atoms relaxed, in the same magnetic order, the pressure changes by +1.34 and −1.24 GPa, which is a bulk modulus of 64.4 GPa. Each 1% of volume changes a by 0.41%, b by 0.30% and c by 0.36%, and the angles too.", "The integral of the spin density's size, which is 0.20 μB per atom, changes by −1.04% when squeezed and by +1.14% when stretched, so d ln m/d ln V is 0.55.", "The remaining notes are on the crystal's structure and ground state.", "DFT often gives a metal weak moments that the real one lacks, so this one's may not be real."]}, "run_times": {"this_property": ["r²SCAN relaxation in a fixed cell, 9 runs (7 atoms, 540 k-points, spin-polarised): from 31 s (2 steps) to 2.7 min (3 steps) on 16 vCPUs, summing to 13 min."]}}